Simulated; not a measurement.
{"formula": "BaMg9Ag2", "space_group": "I4_1/amd", "property": "optical response and colour of a metal", "method": {"name": "r²SCAN", "program": "dft", "known_error": "In our tests on 21 metals, its reflectance near 633 nm missed the measured one by 4 percentage points in the median, but by 19 to 28 in copper, TiN and AuAl₂, and in an earlier test by 38 in VN."}, "notes": ["The spectrum is that of independent particles, without local fields or spin–orbit coupling. The free electrons' damping isn't calculated, but taken as 0.1 eV. The transitions between bands are smeared by 0.1 eV, and their lifetimes, which would smooth peaks and dips, are left out.", "A reflectance is a flat surface's at normal incidence, and the colour is that of its mirror reflection in daylight. They and ε are means over polarisations. The film is free-standing and has that mean ε, and the sunlight is AM1.5G. The sphere is far smaller than the wavelength, and a value for a range is a mean over photon energy. The dip is the lowest clear local minimum from 390 to 750 nm, and its place is only rough.", "The lowest plasmon is taken as the first energy at which ε₁ rises through zero with an ε₂ under 2, or under 5 if that zero is sharp. The strongest peak of energy loss can lie far higher. Over 8 eV ε₁ often grazes zero, so the plasmon can be many eV wide, and another zero could have counted. Its energy hasn't been tested against measurement."], "structure": {"origin_choice": 2, "cell": {"a": 12.117, "c": 7.842}, "sites": [["Ba", "4a", 0, 0.75, 0.125], ["Mg", "4b", 0, 0.25, 0.375], ["Mg", "32i", 0.124, 0.0488, 0.1935], ["Ag", "8d", 0, 0, 0.5]], "relaxed_in": "r²SCAN", "starting_structure": "a calculated one from the Alexandria database"}, "values": {"unscreened_plasma_energy_of_free_electrons_eV": 3.24, "least_unscreened_plasma_energy_over_polarisations_eV": 2.42, "polarisation_of_plasmon_and_onset": "across c", "lowest_plasmon_eV": 9.52, "interband_onset_eV": null, "reflectance_percent": {"450 nm": 75, "550 nm": 72, "633 nm": 72, "650 nm": 72}, "permittivity_at_633_nm": {"ε1": -16, "ε2": 19}, "dip_in_reflectance": {"wavelength_nm": 500, "reflectance_percent": 71}, "interband_ε2": {"0.5 eV": 103, "0.75 eV": 70, "1 eV": 51, "1.25 eV": 36, "1.5 eV": 31, "2 eV": 18, "3 eV": 6.2, "5 eV": 1.5}, "plasmonic_quality_−ε1/ε2_at_633_nm": 0.87, "colour_CIELAB": {"L*": 88, "a*": 2, "b*": -1, "C*": 2}, "sunlight_absorbed_by_an_opaque_piece_percent": 25, "daylight_through_a_10_nm_film_percent": 24, "width_of_hyperbolic_range_eV": 0.0, "absorption_of_a_small_sphere_in_water_um2_per_um3": {"400 to 700 nm": 14, "700 to 1350 nm": 3.4}, "mean_interband_ε2_from_800_to_2500_nm": 54}, "ground_state": {"method": "r²SCAN", "program": "dft", "energy_above_hull_meV_per_atom": 0, "magnetic_order": "none"}, "notes_on_the_results": {"notes": ["The free electrons' plasma energy is 3.24 eV (3.6 across c and 2.4 along c). The plasmon is given for light polarised across c, where the crystal conducts best. With the transitions between bands, the lowest plasmon lies at 9.52 eV, where that polarisation's ε₁ rises through zero and ε₂, with the free electrons' part, is 0.43.", "For light polarised across c, the ε₂ of the transitions between bands is already over 1 at 0.3 eV, the lowest energy that is looked at, so no onset is given. A clear window, in which it stays under 1 just above the plasmon, is looked for only where the plasmon lies under 5 eV.", "Between 0.5 and 5 eV, a small sphere of it in water absorbs with its most prominent peak at 4.84 eV, where its cross-section for each volume is 322 μm² per μm³ and ε is −3.2 + 1.5i. The sphere's plasmon needs ε₁ near −3.5 and a small ε₂.", "From 0.57 eV to 0.71 eV, ε₁ is negative for one polarisation and positive for another. But to count as hyperbolic it has to be larger in size than ε₂ in both, and no such range is 0.05 eV wide. Within that stretch it comes nearest at 0.66 eV, where ε is −57 + 71i across c and 1.0 + 96i along c."]}, "run_times": {"this_property": ["r²SCAN single point with independent-particle optics (24 atoms, 108 k-points, 54-point k-mesh for the optics, 311 bands, k·p interpolation between the k-points): 58 s on 16 vCPUs (AMD EPYC)."]}}